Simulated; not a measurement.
{"material": "amorphous Al₇₃Nb₂₇ oxide", "family": "amorphous high-κ oxides", "design": {"base": "Al", "second": "Nb", "second_percent": 27, "third": null, "third_percent": 0, "fourth": null, "fourth_percent": 0, "nitrogen": 0}, "nominal_atomic_percent": {"Al": 26.35, "Nb": 9.75, "O": 63.9}, "method": "One cell of this glass, which learned potentials quenched from the melt and DFT then relaxed. One cell's values scatter about the glass's. Springs kept the hot anions from pairing. So fast a quench leaves more disorder than a real glass has, and the composition may really crystallise or unmix. VASP then calculated the cells in r²SCAN+rVV10 at one k-point, without spin. A learned potential proposes how the ions follow a strain or a field, and directions in which it slides are pinned. That can leave one cell's modulus a fifth too high. The moduli are Voigt's averages, an upper bound. Neighbours are counted within 1.32 times the cation's usual distance to its three nearest anions, and their means are over the cations. The mean bond length averages each kind of bond's median. The formation energy is from the elements' crystals and molecules, with no correction. The electrons' responses are plain r²SCAN's. The spectrum is of independent electrons on a finer mesh, with the empty bands raised by HSE06's shift. Tauc's line is fitted where α is 30,000 to 200,000 per cm, and no gap is given where it ends well below the cells' lowest transitions. The index is at 633 nm, from ε∞ in a finite field, with that spectrum's dispersion.", "check_against_measurements": {"summary": "Against measurements on dense films and bulk glasses of oxides and oxynitrides, this method's mean error, and its root-mean-square error in a change, were: density 1% low and 5% (45 cases); Young's modulus 18% low and 21% (29 cases); index 1% high and 3% (34 cases); dielectric constant κ 3% low and 37% (76 cases); Tauc gap 13% low and 23% (31 cases, and 1 with no value). Over amorphous materials of all sorts, they were 1% high and 2% for 50 bond lengths, and 1% high and 13% for 53 coordination numbers. No formation energy or thermal conductivity was compared.", "properties": {"density": {"bar": "met", "least_change_taken_as_resolved": "12%"}, "Young's modulus": {"bar": "missed, with an error in a change of 21% (23% among films), against a bar of 11% and 64% for predicting no change", "least_change_taken_as_resolved": "26%"}, "refractive index": {"bar": "missed, with an error in a change of 4.1% among films, against a bar of 3.5% and 19% for predicting no change", "least_change_taken_as_resolved": "7%"}, "dielectric constant κ": {"bar": "missed, with an error in a change of 37% (45% among films), against a bar of 15% and 90% for predicting no change", "least_change_taken_as_resolved": "57%"}, "Tauc gap": {"bar": "missed, with an error in a change of 23%, against a bar of 9% and 39% for predicting no change", "least_change_taken_as_resolved": "26%"}, "mean bond length": {"bar": "missed, with an error in a change of 2.7% among films, against a bar of 2% and 22% for predicting no change", "least_change_taken_as_resolved": "4%"}, "mean coordination number": {"bar": "missed, with an error in a change of 13% (15% among films), against a bar of 10% and 69% for predicting no change", "least_change_taken_as_resolved": "17%"}}}, "atoms_in_the_cell": {"Al": 26, "Nb": 10, "O": 64}, "density_g_per_cm3": 3.843, "youngs_modulus_gpa": 140.786, "mean_coordination": 4.972, "mean_bond_length_angstrom": 1.873, "formation_energy_ev_per_atom": -3.099, "static_dielectric_constant": 13.339, "refractive_index": 1.89, "tauc_gap_ev": 4.573, "bulk_modulus_gpa": 98.678, "shear_modulus_gpa": 55.769, "electronic_dielectric_constant": 3.456, "hse06_gap_between_levels_at_gamma_ev": 4.408, "failures": [], "structure_from_the_learned_potential": {"cubic_cell_side_angstrom": 10.472, "positions_angstrom": {"Al": [[4.993, 0.152, 8.525], [6.541, 1.263, 6.541], [9.576, 2.33, 7.041], [6.797, 6.826, 7.214], [9.317, 0.81, 10.022], [3.319, 7.005, 3.925], [1.385, 4.069, 5.546], [7.027, 3.952, 5.552], [4.079, 3.73, 5.389], [7.916, 9.491, 8.041], [6.172, 6.918, 4.729], [3.043, 6.151, 6.865], [10.398, 2.106, 2.295], [1.495, 10.296, 0.919], [0.901, 7.244, 1.779], [2.072, 4.5, 2.835], [5.754, 1.85, 3.626], [8.741, 0.611, 5.001], [4.937, 8.075, 9.186], [3.69, 1.306, 6.256], [4.123, 8.991, 6.298], [2.594, 1.158, 3.298], [1.024, 10.306, 5.681], [10.255, 9.856, 3.131], [7.535, 2.824, 8.688], [8.829, 7.968, 5.4]], "Nb": [[9.26, 4.818, 3.206], [1.607, 8.421, 8.621], [4.464, 3.279, 8.414], [1.639, 5.317, 9.899], [10.024, 5.707, 7.285], [7.172, 5.493, 9.829], [5.503, 4.734, 2.383], [6.021, 1.541, 0.654], [4.56, 9.34, 1.689], [7.928, 7.625, 2.077]], "O": [[1.607, 2.55, 2.785], [2.553, 2.733, 5.982], [8.182, 5.716, 8.065], [6.213, 2.886, 2.175], [0.132, 1.006, 0.852], [4.058, 1.62, 4.219], [3.788, 4.285, 2.191], [6.244, 9.244, 8.697], [7.885, 3.853, 10.154], [10.259, 1.159, 5.961], [4.156, 4.808, 6.861], [6.244, 8.385, 1.808], [5.144, 0.076, 6.576], [0.12, 7.201, 8.179], [8.08, 8.064, 6.991], [7.567, 7.832, 4.166], [8.851, 9.161, 2.214], [7.78, 2.844, 6.809], [8.395, 3.849, 4.48], [5.633, 0.512, 2.328], [9.813, 6.652, 2.438], [5.85, 6.662, 8.709], [3.016, 4.189, 9.181], [1.256, 7.161, 0.041], [0.528, 4.5, 3.965], [0.984, 9.269, 7.143], [3.849, 8.615, 3.232], [1.312, 0.091, 3.924], [4.954, 0.123, 10.399], [6.189, 4.078, 8.442], [9.729, 9.386, 4.841], [9.226, 2.059, 8.733], [4.962, 6.29, 3.627], [1.695, 9.843, 9.764], [5.638, 3.739, 4.373], [7.973, 0.18, 6.665], [2.774, 6.766, 8.521], [7.024, 1.325, 4.741], [1.406, 4.692, 1.119], [9.131, 9.783, 9.226], [9.459, 3.537, 1.934], [3.155, 7.481, 5.657], [4.137, 8.172, 0.295], [4.946, 2.809, 10.274], [7.793, 1.223, 0.366], [1.458, 5.517, 6.599], [5.57, 7.837, 6.13], [0.864, 9.001, 1.95], [9.452, 1.017, 3.345], [2.096, 6.475, 2.811], [3.717, 1.468, 8.183], [6.364, 1.452, 8.476], [0.157, 4.739, 9.067], [7.433, 5.672, 2.761], [2.893, 4.728, 4.51], [8.084, 6.849, 0.29], [5.138, 2.575, 6.446], [2.961, 0.293, 1.763], [3.777, 9.012, 8.137], [10.329, 3.799, 6.556], [6.777, 5.668, 5.847], [9.567, 6.391, 5.563], [5.738, 5.435, 0.658], [2.829, 10.283, 5.892]]}}, "structure_relaxed_by_dft": {"cubic_cell_side_angstrom": 10.468, "positions_angstrom": {"Al": [[4.989, 0.147, 8.515], [6.547, 1.265, 6.545], [9.585, 2.333, 7.051], [6.793, 6.821, 7.203], [9.316, 0.804, 10.026], [3.302, 6.924, 3.952], [1.386, 4.089, 5.549], [7.015, 3.941, 5.555], [4.089, 3.773, 5.392], [7.923, 9.478, 8.039], [6.174, 6.914, 4.712], [3.044, 6.157, 6.888], [10.389, 2.12, 2.304], [1.493, 10.301, 0.917], [0.892, 7.253, 1.777], [2.064, 4.499, 2.819], [5.754, 1.837, 3.615], [8.74, 0.61, 5.005], [4.933, 8.074, 9.189], [3.706, 1.317, 6.221], [4.122, 8.991, 6.285], [2.592, 1.155, 3.301], [1.03, 10.3, 5.684], [10.245, 9.861, 3.124], [7.537, 2.824, 8.695], [8.837, 7.959, 5.39]], "Nb": [[9.257, 4.837, 3.232], [1.61, 8.418, 8.626], [4.46, 3.281, 8.42], [1.609, 5.313, 9.881], [10.007, 5.707, 7.283], [7.159, 5.495, 9.826], [5.507, 4.721, 2.375], [6.007, 1.517, 0.642], [4.536, 9.312, 1.711], [7.922, 7.633, 2.065]], "O": [[1.61, 2.553, 2.791], [2.574, 2.762, 5.952], [8.174, 5.709, 8.047], [6.206, 2.87, 2.171], [0.13, 1.014, 0.864], [4.062, 1.594, 4.215], [3.782, 4.281, 2.208], [6.251, 9.237, 8.689], [7.887, 3.856, 10.149], [10.262, 1.154, 5.972], [4.162, 4.819, 6.874], [6.228, 8.374, 1.818], [5.15, 0.086, 6.567], [0.116, 7.187, 8.193], [8.092, 8.05, 6.985], [7.577, 7.82, 4.157], [8.849, 9.173, 2.188], [7.786, 2.845, 6.816], [8.386, 3.853, 4.492], [5.622, 0.499, 2.325], [9.804, 6.658, 2.445], [5.848, 6.663, 8.697], [3.0, 4.189, 9.169], [1.24, 7.159, 0.041], [0.543, 4.499, 3.972], [0.999, 9.23, 7.117], [3.829, 8.564, 3.238], [1.308, 0.094, 3.925], [4.938, 0.11, 10.387], [6.19, 4.08, 8.445], [9.722, 9.384, 4.833], [9.228, 2.055, 8.738], [4.968, 6.274, 3.623], [1.7, 9.848, 9.759], [5.631, 3.736, 4.363], [7.973, 0.175, 6.667], [2.785, 6.776, 8.54], [7.025, 1.331, 4.743], [1.405, 4.678, 1.102], [9.146, 9.773, 9.218], [9.466, 3.562, 1.952], [3.152, 7.474, 5.671], [4.125, 8.156, 0.3], [4.934, 2.806, 10.278], [7.789, 1.214, 0.358], [1.464, 5.514, 6.628], [5.577, 7.844, 6.111], [0.863, 9.008, 1.949], [9.445, 1.029, 3.353], [2.081, 6.465, 2.796], [3.723, 1.476, 8.162], [6.354, 1.459, 8.478], [0.129, 4.712, 9.046], [7.417, 5.666, 2.761], [2.906, 4.803, 4.523], [8.081, 6.866, 0.273], [5.149, 2.594, 6.44], [2.962, 0.29, 1.768], [3.783, 9.014, 8.13], [10.326, 3.802, 6.545], [6.768, 5.662, 5.838], [9.584, 6.385, 5.533], [5.728, 5.435, 0.65], [2.832, 10.287, 5.889]]}}, "run_times": ["melt and quench on the learned potential PET-MAD-S 1.6, 6 runs (99 to 100 atoms): 2,753 to 6,504 s each on 4 vCPUs (AMD EPYC, Intel Xeon).", "r²SCAN+rVV10 relaxation in VASP, 6 runs (99 to 100 atoms): 222 to 877 s each on 16 vCPUs (AMD EPYC, Intel Xeon).", "r²SCAN response to a field in VASP, 4 runs (99 to 100 atoms): 1,072 to 1,803 s each on 16 vCPUs (AMD EPYC, Intel Xeon).", "r²SCAN+rVV10 force constants in VASP, 4 runs (99 to 100 atoms): 438 to 613 s each on 16 vCPUs (AMD EPYC).", "r²SCAN+rVV10 elastic constants in VASP, 6 runs (99 to 100 atoms): 570 to 1,103 s each on 16 vCPUs (AMD EPYC, Intel Xeon).", "HSE06 levels in VASP, 4 runs (99 to 100 atoms): 142 to 380 s each on 16 vCPUs (AMD EPYC, Intel Xeon).", "r²SCAN optical spectrum in VASP, 4 runs (99 to 100 atoms): 495 to 900 s each on 16 vCPUs (AMD EPYC, Intel Xeon)."]}